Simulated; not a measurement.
{"formula": "Cr5Fe", "space_group": "Cmmm", "property": "magnetic ground state among collinear orders", "method": {"name": "r²SCAN", "program": "dft", "known_error": "On metals of V to Ni other than oxides and halides in our tests, it told rightly whether a magnet has a net moment or is an antiferromagnet in 82 of 96, made strong magnets' net moments 14% too large on average, and gave moments to 13 of 22 that have no magnetic order. Its competing phases and elements may have used any of our builds. Put on one zero, their energies agreed within 0.13 meV per atom in nine of ten, but about one magnetic run in fifty ended in another state."}, "notes": ["The moments are spins alone, and a site's is that within a sphere whose radius is about 0.4 of its atom's shortest bond.", "A label such as Cr1 counts that element's sites, in the structure's order.", "The polarisation is averaged over about 0.1 eV.", "Moments that are too large can reverse the polarisation's sign, as they do in iron.", "r²SCAN puts the magnetic metals Cr, Fe and Co too low in energy beside many of their compounds, so one that has been made can seem unstable, most of all where that element is among its competing phases.", "In our tests r²SCAN made most magnetic metals' net moments too large, a few by over half. A weak moment can be several times too large, and even a large one may not be real."], "caution": "Some of these results are doubtful; see the notes after them.", "structure": {"cell": {"a": 4.124, "b": 12.355, "c": 2.946}, "sites": [["Cr", "2a", 0, 0, 0], ["Cr", "4i", 0, 0.335, 0], ["Cr", "4j", 0, 0.1643, 0.5], ["Fe", "2c", 0.5, 0, 0.5]], "relaxed_in": "r²SCAN", "starting_structure": "a calculated one from the Alexandria database"}, "values": {"magnetic_order": "ferrimagnetic", "kind_of_order_is_decided_in_this_method": true, "net_moment_μB_per_formula_unit": 2.04, "magnetisation_T": 0.32, "site_moments_μB": {"Cr1": 2.37, "Cr2": 2.41, "Cr3": -2.41, "Fe": -0.41}, "spin_polarisation_at_fermi_level_percent": 34}, "ground_state": {"method": "r²SCAN", "program": "dft", "energy_above_hull_meV_per_atom": 144}, "notes_on_the_results": {"notes": ["By their coarse meshes of k-points, the list's energies can be several meV off.", "Spins are opposed in all of the Cr1–Cr3 pairs at 2.51 Å and in all of the Cr2–Cr3 pairs at 2.53 Å.", "This is the lowest state found from 45 collinear starts. The list's distances and energies, per Cr, are from rougher runs with fewer k-points, on the structure relaxed from parallel spins. With the two compared states relaxed and with the full k-points, this state lies 26 meV per Cr below the state that parallel spins led to. Some spins of a parallel start turned over by themselves, so there is no relaxed parallel state to compare with. The list leaves out further states, from +214 up.", "By our own fit to the orders' energies, the couplings compete. So a non-collinear order, which this search leaves out, may be lower."]}}